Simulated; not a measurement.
{"formula": "Sn2P2S6", "space_group": "Pc", "property": "the gap and the moments in a hybrid functional", "method": {"name": "a hybrid functional, starting from the crystal as relaxed in r²SCAN", "program": "dft", "settings": {"hybrid": "r2SCAN0"}, "run_in": "r²SCAN0", "as_run": ["The DFT code calculated the crystal as relaxed in r²SCAN, with no atom moved, in r²SCAN0, which has 25% exact exchange at every range, with the rest of exchange and correlation from r²SCAN."], "in_general": "Bands and any moments are made self-consistent in the hybrid from the ground state's magnetic order, with atoms held and without spin–orbit coupling. The less a crystal screens, the more exact exchange it needs. In our tests against 125 nonmagnetic solids' measured gaps, HSE06 was mostly nearer where PBE0 gave under 5 eV, which averaged 0.5 too wide. PBE0 was nearer above. Beyond 6.5 eV both fell short. The DFT code gives the levels and the moments, and our own scripts find the band edges among them."}, "notes": ["The DFT code calculated the crystal as relaxed in r²SCAN, with no atom moved, in r²SCAN0, which has 25% exact exchange at every range, with the rest of exchange and correlation from r²SCAN."], "values": {"band_gap_by_r²SCAN0_in_eV": 3.67}, "structure": {"cell": {"a": 6.601, "b": 7.577, "c": 11.885, "beta": 123.88}, "sites": [["Sn", "2a", 0, 0.1042, 0], ["Sn", "2a", 0.4599, 0.3623, 0.5175], ["P", "2a", 0.08, 0.3628, 0.6414], ["P", "2a", 0.3289, 0.1435, 0.7708], ["S", "2a", 0.101, 0.0527, 0.2494], ["S", "2a", 0.3121, 0.4507, 0.1524], ["S", "2a", 0.4889, 0.0681, 0.6723], ["S", "2a", 0.5569, 0.2309, 0.9612], ["S", "2a", 0.8575, 0.2513, 0.4562], ["S", "2a", 0.905, 0.4525, 0.726]], "relaxed_in": "r²SCAN", "starting_structure": "a measured one from the Crystallography Open Database"}, "notes_on_the_results": {"notes": ["Band gap (r²SCAN0): 3.67 eV, indirect, from a point near k = (0.06, 0.29, −0.07) to a point near k = (0.5, 0.21, −1). The least direct gap is 3.76 eV, at the zone-boundary point k = (0.5, 0, −1). r²SCAN's own gap is 2.38 eV, and its least direct gap is 2.45 eV. Here k is in the reciprocal axes of the conventional cell."]}, "run_times": {"this_calculation": ["r²SCAN0 single point with band energies (20 atoms, 24 k-points, bands at 9 k-points): 2.2 min on 32 vCPUs (Intel Xeon)."]}}